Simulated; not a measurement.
{"formula": "PuNiAsN", "space_group": "P4/nmm", "property": "band gap", "method": {"name": "HSE06, without phonons or spin–orbit coupling", "program": "dft", "known_error": "In our tests HSE06 left no gap in two magnets that are measured to have one of about 1 eV or more."}, "notes": ["The calculation keeps the crystal's symmetry, so it could miss a gap that needs orbitals or charges to order, or atoms to pair.", "The remaining notes are on the crystal's structure and ground state.", "A partly filled 5f shell has several states in r²SCAN, and a calculation can end in one that is up to 0.1 eV per atom above the lowest, with another gap and another ranking of the magnetic orders. In our tests, r²SCAN's volumes for metals with moments on plutonium ran from 6% too small to 10% too large.", "The ground state's moments on plutonium are the spins alone, without the orbital moments that spin–orbit coupling brings. The real moments on plutonium, and their order, may be quite different, and in many such metals they vanish.", "DFT can miss strong correlation in the 5f bands of plutonium, so the real states at the Fermi level may be quite different.", "r²SCAN can give a metal moments that are too large, or that the real one lacks, and can choose the wrong order."], "caution": "Some of these results are doubtful; see the notes after them.", "structure": {"origin_choice": 2, "cell": {"a": 3.944, "c": 7.907}, "sites": [["Pu", "2c", 0.25, 0.25, 0.3632], ["Ni", "2a", 0.75, 0.25, 0], ["As", "2c", 0.25, 0.25, 0.8448], ["N", "2b", 0.75, 0.25, 0.5]], "relaxed_in": "r²SCAN", "starting_structure": "a calculated one from the Alexandria database"}, "values": {"band_gap_eV": 0.0}, "ground_state": {"method": "r²SCAN", "program": "dft", "energy_above_hull_meV_per_atom": 0, "band_gap_eV": 0.0, "band_gap_with_spin_orbit_eV": 0.0, "magnetic_order": "antiferromagnetic"}, "notes_on_the_results": {"notes": ["HSE06's state is the lower of two that were found with the d or f orbitals filled differently, by 12 meV per atom.", "The remaining notes are on the crystal's structure and ground state.", "Spin–orbit coupling takes the ground state's density of states at the Fermi level from 0.62 to 0.86 per eV per atom. So large a change may come from a sharp peak, and is then unreliable."]}, "run_times": {"this_property": ["HSE06 single point with band energies (16 atoms, 98 k-points, bands at 10 k-points, spin-polarised): 45 min on 16 vCPUs (Intel Xeon).", "HSE06 single point with band energies, 3 runs (16 atoms, 98 k-points, bands at 10 k-points, spin-polarised): 6.8 to 11 min each on 32 vCPUs (AMD EPYC), summing to 25 min.", "PBEsol+U single point, 3 runs (16 atoms, 16 k-points, spin-polarised): 12 to 71 s each on 4 vCPUs (AMD EPYC), summing to 98 s.", "PBEsol+U search for the lowest filling of the orbitals (16 atoms, 16 k-points, spin-polarised, light settings): 6.5 min on 4 vCPUs (AMD EPYC).", "Together these used 26 vCPU-hours."]}}